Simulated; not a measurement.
{"material": "amorphous SiO₂/largely crystalline HfO₂ with an oxide layer of 50% Be and 50% Ra", "family": "dipole layers between amorphous silica and largely crystalline hafnia", "design": {"dopant": "Ra", "codopant": "Be", "share": 50}, "added_cations_1e14_per_cm2": {"Be": 3.63, "Ra": 3.63}, "method": "Learned potentials made this structure. NEP89 quenched the two films, and PET-MAD relaxed them, and then, with every mass set to 25 u, melted the middle of the stack at 5000 K, held it at 3200 K for 4.5 ps, cooled it to 1400 K in 9 ps and then to 100 K, and relaxed it. r²SCAN at 500 eV (PAW, Γ point, dipole correction) then relaxed it for up to 12 steps, towards 0.12 eV/Å. Atoms tagged 0 stayed where the potentials put them, and those tagged 2 moved as one body. The undoped stacks' and crystalline oxides' values were calculated beforehand in the DFT code, with the same PAW files. A threshold shift is the vacuum step of a blank, which is the same stack with a layer of HfO₂, less this stack's.", "check_against_measurements": "This method missed its check: for six elements, differences between mean shifts were 0.32 V off, where 0.25 was allowed and predicting no change gives 0.44. That supports a large change's direction, and not its size. The other quantities are unchecked. No measured shift was compared for Be. No measured shift was compared for Ra.", "limits": "There is no silicon channel, gate metal or fixed charge, and the layer was put at the interface by hand. The potentials have no explicit long-range electrostatics. PET-MAD's energies favour large dipoles more than r²SCAN's do, so it probably exaggerates differences between layers. The slab's free faces can set its gap. The melt's height is fixed by an assumed volume for each oxide, which the added thickness mostly repeats.", "note": "This is one small glass. Its step scatters from glass to glass by 0.6 to 1.2 V, depending on the layer, so only the mean of many is a prediction. A state's shares are as the DFT code divides it among the atoms, and another division would give other shares.", "zero_of_the_shifts": "The blank only adds HfO₂ to HfO₂, which should shift nothing, yet its vacuum step lies 0.26 ± 0.05 V from that of the stack with no layer, for an unknown cause. So the zero of these shifts is unsure by about that much, and those from the blank were mostly more negative than the measured ones.", "threshold_shift_of_all_cells_V": {"mean": -0.628, "standard_error": 0.077, "cells": 128, "mean_from_the_stack_with_no_layer": -0.363}, "r2SCAN": {"vacuum_step_hafnia_less_silica_eV": -2.788, "slab_gap_eV": 2.726, "highest_filled_state_shares": {"Si": 0.04, "O": 0.94, "Hf": 0.0, "Ra": 0.02, "Be": 0.0}, "lowest_empty_state_shares": {"Si": 0.0, "O": 0.49, "Hf": 0.51, "Ra": 0.0, "Be": 0.0}, "threshold_shift_V": 0.386, "largest_force_left_eV_per_angstrom": 0.033, "dopants": {"Be": {"effective_coordination_number": 3.19, "oxygen_bond_angstrom": 1.548, "share_of_its_oxygens_on_Si": 0.67, "share_of_its_oxygens_on_Hf": 0.42}, "Ra": {"effective_coordination_number": 5.41, "oxygen_bond_angstrom": 2.752, "share_of_its_oxygens_on_Si": 0.5, "share_of_its_oxygens_on_Hf": 0.6}}, "Si_O_Si_bridges": 42, "oxygens_on_one_Si": 13, "O_O_bonds": 0}, "structure_from_the_learned_potentials": {"cell_angstrom": [10.5, 10.5, 29.0], "elements": "Si O O O O O Si Si Si O O Si O O O O Si O Si O O Si Si O O O Si O O Si O O Si Si O Si O Si O O Si Si Si O O O O O Si O O O O O O O O O Si O O O Si O Si O Si O O O Si O Hf Hf Hf O O O O O O O O O O O O Hf Hf Hf O O Hf Hf Hf O Hf Hf O Hf Hf O O O O O Hf O O O Hf Hf O Hf O O O Hf O Hf O O O O O O O O Hf O O O O O O Hf Hf Hf O Hf O O O O Ra O O O Be O Be Be Ra Ra Ra O Be O O O", "tags": "1110001011101001010110000001010001111000110010010101001010110110100101012222112221122111111211222121212111221111211122122111122222122121222111221111111111111111", "positions_angstrom": [[6.102, 7.273, 14.149], [7.581, 4.907, 12.773], [5.587, 9.532, 10.553], [1.648, 9.165, 5.748], [3.771, 7.743, 5.37], [7.476, 1.032, 6.011], [2.854, 4.112, 15.07], [8.667, 5.42, 8.424], [6.246, 5.495, 11.997], [4.051, 4.922, 15.741], [6.42, 1.496, 10.445], [5.131, 8.196, 6.157], [1.37, 9.863, 12.897], [7.151, 5.95, 8.304], [3.136, 3.356, 7.313], [6.036, 6.926, 11.204], [9.757, 3.975, 6.402], [5.411, 5.933, 13.392], [4.71, 3.02, 7.285], [4.162, 2.442, 11.384], [1.523, 4.371, 9.49], [0.182, 9.459, 6.364], [2.316, 7.725, 6.066], [6.136, 0.165, 8.033], [9.752, 8.157, 6.027], [8.655, 4.036, 7.59], [6.038, 0.501, 6.474], [3.558, 8.691, 12.024], [9.465, 2.635, 5.597], [0.184, 4.445, 10.521], [4.958, 1.707, 6.347], [1.26, 6.576, 5.647], [10.224, 6.617, 6.212], [5.136, 8.308, 11.523], [7.746, 8.913, 17.779], [5.425, 2.791, 10.401], [1.22, 8.004, 10.956], [5.891, 5.716, 7.315], [1.317, 1.88, 8.615], [0.708, 3.971, 7.119], [6.507, 0.058, 9.645], [4.247, 2.11, 12.971], [0.189, 0.71, 8.774], [9.818, 6.382, 7.783], [8.661, 0.778, 12.233], [0.458, 9.828, 7.94], [9.933, 0.17, 5.648], [9.517, 8.928, 11.949], [9.016, 1.282, 6.364], [3.301, 3.124, 13.826], [6.062, 6.858, 6.141], [10.459, 0.29, 10.311], [9.345, 1.273, 7.985], [4.539, 5.926, 8.207], [3.782, 7.546, 10.052], [2.402, 7.455, 7.676], [0.678, 5.254, 11.911], [9.585, 5.311, 5.474], [0.577, 5.782, 13.441], [5.877, 4.266, 10.975], [4.741, 8.423, 7.728], [0.683, 7.421, 13.488], [0.564, 8.55, 12.297], [5.104, 2.772, 8.83], [9.106, 10.277, 11.079], [5.697, 9.625, 5.651], [1.774, 3.389, 8.184], [9.33, 5.199, 9.907], [5.662, 4.224, 6.716], [3.68, 0.613, 13.2], [3.788, 7.325, 8.483], [8.009, 9.997, 9.91], [4.382, 4.548, 23.19], [7.882, 9.8, 23.208], [6.132, 1.883, 22.093], [7.882, 0.768, 21.816], [4.44, 9.181, 17.866], [6.118, 6.676, 20.035], [6.134, 8.506, 23.578], [4.383, 3.294, 21.605], [7.886, 8.549, 21.623], [4.426, 6.531, 18.048], [6.153, 9.53, 19.706], [6.13, 5.695, 23.623], [6.129, 0.449, 23.629], [1.753, 5.098, 14.372], [5.744, 4.353, 18.707], [2.714, 7.822, 18.202], [4.369, 0.164, 19.519], [6.091, 8.034, 18.31], [7.683, 1.011, 17.804], [4.382, 0.767, 21.808], [7.736, 5.291, 19.564], [0.99, 5.254, 19.626], [4.382, 9.802, 23.205], [0.882, 0.768, 21.809], [0.882, 4.549, 23.196], [6.38, 2.422, 18.139], [4.384, 8.547, 21.622], [7.139, 3.463, 14.401], [7.88, 4.547, 23.194], [5.647, 7.339, 15.718], [2.632, 0.452, 23.626], [7.368, 5.246, 15.323], [1.779, 8.557, 16.696], [2.678, 6.64, 20.056], [2.634, 7.137, 22.102], [9.628, 3.256, 23.569], [8.187, 3.497, 18.783], [2.25, 3.092, 16.204], [4.341, 5.366, 19.761], [0.872, 0.05, 19.668], [9.635, 8.508, 23.579], [8.059, 10.306, 19.31], [9.845, 9.392, 19.31], [9.634, 1.464, 19.916], [7.883, 6.023, 21.81], [9.631, 1.886, 22.097], [2.83, 4.191, 19.262], [9.634, 7.139, 22.104], [2.634, 5.696, 23.623], [1.228, 0.875, 17.887], [8.571, 2.29, 14.59], [5.652, 8.547, 13.163], [2.636, 1.481, 20.011], [2.633, 3.256, 23.561], [0.877, 3.295, 21.611], [9.633, 0.451, 23.63], [2.632, 1.885, 22.092], [7.882, 3.296, 21.608], [1.193, 6.351, 18.05], [9.632, 5.696, 23.624], [0.884, 6.02, 21.809], [9.576, 5.972, 19.898], [0.882, 8.546, 21.622], [5.791, 5.337, 16.609], [0.882, 9.802, 23.204], [6.133, 7.138, 22.102], [6.131, 3.254, 23.562], [2.256, 2.554, 18.165], [7.324, 6.261, 17.859], [4.295, 1.533, 17.962], [4.383, 6.021, 21.805], [2.632, 8.508, 23.576], [7.432, 10.416, 14.195], [5.766, 2.22, 13.537], [7.724, 7.377, 14.036], [2.557, 9.415, 19.493], [2.671, 8.01, 10.935], [10.307, 2.989, 10.962], [9.564, 2.768, 19.038], [2.882, 9.951, 12.616], [0.276, 2.118, 13.106], [9.782, 7.376, 16.589], [3.09, 10.448, 15.818], [6.185, 3.248, 16.265], [8.241, 5.885, 14.014], [5.995, 1.585, 19.968], [0.42, 3.5, 18.714], [9.724, 5.462, 14.232]]}, "structure_after_r2SCAN": {"cell_angstrom": [10.5, 10.5, 29.0], "elements": "Si O O O O O Si Si Si O O Si O O O O Si O Si O O Si Si O O O Si O O Si O O Si Si O Si O Si O O Si Si Si O O O O O Si O O O O O O O O O Si O O O Si O Si O Si O O O Si O Hf Hf Hf O O O O O O O O O O O O Hf Hf Hf O O Hf Hf Hf O Hf Hf O Hf Hf O O O O O Hf O O O Hf Hf O Hf O O O Hf O Hf O O O O O O O O Hf O O O O O O Hf Hf Hf O Hf O O O O Ra O O O Be O Be Be Ra Ra Ra O Be O O O", "tags": "1110001011101001010110000001010001111000110010010101001010110110100101012222112221122111111211222121212111221111211122122111122222122121222111221111111111111111", "positions_angstrom": [[5.948, 7.193, 14.042], [7.422, 4.804, 12.655], [5.514, 9.488, 10.501], [1.648, 9.165, 5.748], [3.771, 7.743, 5.37], [7.476, 1.032, 6.011], [2.633, 3.904, 14.873], [8.667, 5.42, 8.424], [6.093, 5.424, 11.914], [3.795, 4.735, 15.561], [6.4, 1.441, 10.435], [5.131, 8.196, 6.157], [1.232, 9.655, 12.862], [7.151, 5.95, 8.304], [3.136, 3.356, 7.313], [5.964, 6.86, 11.141], [9.757, 3.975, 6.402], [5.247, 5.869, 13.297], [4.71, 3.02, 7.285], [4.031, 2.235, 11.24], [1.504, 4.361, 9.489], [0.182, 9.459, 6.364], [2.316, 7.725, 6.066], [6.136, 0.165, 8.033], [9.752, 8.157, 6.027], [8.655, 4.036, 7.59], [6.038, 0.501, 6.474], [3.467, 8.57, 12.006], [9.465, 2.635, 5.597], [0.105, 4.362, 10.432], [4.958, 1.707, 6.347], [1.26, 6.576, 5.647], [10.224, 6.617, 6.212], [5.047, 8.247, 11.439], [7.346, 8.784, 17.408], [5.348, 2.679, 10.387], [1.168, 7.771, 10.921], [5.891, 5.716, 7.315], [1.317, 1.88, 8.615], [0.708, 3.971, 7.119], [6.477, 0.007, 9.631], [4.089, 1.934, 12.831], [0.189, 0.71, 8.774], [9.818, 6.382, 7.783], [8.58, 0.584, 12.202], [0.458, 9.828, 7.94], [9.933, 0.17, 5.648], [9.428, 8.739, 11.798], [9.016, 1.282, 6.364], [3.122, 2.997, 13.603], [6.062, 6.858, 6.141], [10.423, 0.213, 10.295], [9.345, 1.273, 7.985], [4.539, 5.926, 8.207], [3.774, 7.51, 10.053], [2.402, 7.455, 7.676], [0.549, 5.033, 11.886], [9.585, 5.311, 5.474], [0.366, 5.606, 13.376], [5.66, 4.171, 10.983], [4.741, 8.423, 7.728], [0.468, 7.236, 13.421], [0.444, 8.351, 12.215], [5.104, 2.772, 8.83], [9.054, 10.143, 11.015], [5.697, 9.625, 5.651], [1.774, 3.389, 8.184], [9.293, 5.221, 9.906], [5.662, 4.224, 6.716], [3.458, 0.485, 13.094], [3.788, 7.325, 8.483], [7.964, 9.902, 9.837], [3.985, 4.282, 22.887], [7.485, 9.535, 22.905], [5.734, 1.618, 21.79], [7.485, 0.503, 21.513], [4.016, 8.996, 17.557], [5.725, 6.457, 19.75], [5.736, 8.24, 23.274], [3.986, 3.029, 21.302], [7.488, 8.284, 21.32], [4.052, 6.342, 17.749], [5.758, 9.283, 19.368], [5.732, 5.43, 23.32], [5.731, 0.184, 23.326], [1.519, 4.911, 14.296], [5.395, 4.151, 18.446], [2.32, 7.637, 17.888], [3.98, -0.079, 19.182], [5.715, 7.845, 17.902], [7.33, 0.854, 17.479], [3.985, 0.502, 21.505], [7.366, 5.094, 19.294], [0.614, 5.059, 19.299], [3.984, 9.536, 22.902], [0.484, 0.503, 21.506], [0.484, 4.284, 22.893], [5.997, 2.224, 17.86], [3.987, 8.282, 21.319], [6.982, 3.269, 14.204], [7.483, 4.282, 22.891], [5.443, 7.21, 15.606], [2.235, 0.186, 23.323], [7.149, 5.044, 15.173], [1.319, 8.401, 16.486], [2.285, 6.446, 19.762], [2.236, 6.872, 21.8], [9.231, 2.99, 23.266], [7.822, 3.313, 18.507], [2.015, 2.835, 15.954], [3.96, 5.209, 19.423], [0.46, -0.16, 19.338], [9.238, 8.243, 23.276], [7.636, 10.113, 18.97], [9.421, 9.19, 19.03], [9.24, 1.269, 19.62], [7.485, 5.758, 21.507], [9.234, 1.621, 21.794], [2.458, 3.984, 18.999], [9.236, 6.873, 21.801], [2.236, 5.431, 23.32], [0.79, 0.715, 17.596], [8.425, 2.17, 14.53], [5.588, 8.491, 13.082], [2.24, 1.256, 19.714], [2.236, 2.991, 23.258], [0.48, 3.03, 21.308], [9.236, 0.186, 23.327], [2.235, 1.619, 21.789], [7.484, 3.03, 21.305], [0.867, 6.099, 17.73], [9.234, 5.431, 23.32], [0.486, 5.755, 21.506], [9.204, 5.797, 19.609], [0.485, 8.281, 21.319], [5.542, 5.111, 16.363], [0.485, 9.537, 22.901], [5.735, 6.873, 21.799], [5.734, 2.988, 23.26], [1.874, 2.361, 17.908], [6.996, 6.096, 17.633], [3.938, 1.336, 17.701], [3.986, 5.755, 21.502], [2.235, 8.243, 23.273], [7.429, 10.221, 14.272], [5.606, 2.02, 13.39], [7.575, 7.22, 14.004], [2.151, 9.207, 19.225], [2.612, 7.843, 10.94], [10.158, 2.884, 10.703], [9.18, 2.561, 18.718], [2.724, 9.796, 12.524], [0.137, 2.042, 12.91], [9.381, 7.146, 16.345], [2.584, 10.359, 15.556], [5.899, 3.052, 16.017], [8.043, 5.705, 13.898], [5.662, 1.307, 19.676], [0.04, 3.296, 18.424], [9.505, 5.266, 14.139]]}, "run_times": ["melt and quench of 2 cells with the learned potential PET-MAD, 64 runs (160 atoms): 2,158 to 6,108 s each on 4 vCPUs (AMD EPYC, Intel Xeon).", "r²SCAN relaxation, 128 runs (160 atoms): 242 to 1,417 s each on 16 vCPUs (AMD EPYC, Intel Xeon).", "HSE06 single point, 4 runs (160 atoms): 644 to 973 s each on 16 vCPUs (AMD EPYC, Intel Xeon)."]}